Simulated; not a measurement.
{"property": "capture of carriers at a defect's level", "host": "silicon", "formula": "Si", "space_group": "Fd-3m", "defect": "Se on a site of Si next to an interstitial H", "symbol": "Se_Si–H_i", "level": "(+1/0)", "series": ["Capture at the levels of Se_Si–H_i in silicon", "Capture at the (+1/0) level of Se_Si in silicon, alone and with a neighbouring defect", "Capture at the (+1/0) level of H_i in silicon, alone and with a neighbouring defect"], "method": "Every value is calculated by DFT, and not measured, in our plane-wave PAW DFT code. Each is under its method's name: the screened hybrid HSE06; DD-r²SCAN, which is r²SCAN with a share of 1/ε∞ = 0.089 of unscreened exact exchange; the middle-range hybrid HISS; or plain r²SCAN, whose gap is too narrow. The cell has 216 sites, on r²SCAN's lattice, with a shifted 2×2×2 k-mesh and smooth cutoffs centred on 480 eV (HSE06 and HISS) and 510 eV (DD-r²SCAN and r²SCAN). Each charge's start came from a search of many sites, shapes and spins in r²SCAN and HSE06, on an earlier build. HSE06 relaxed those starts. To find two states that a downhill path joins, one charge's structure is then given the other charge and relaxed. Each method relaxed both states at those spins, and followed each along the line through the minima, with closed shells kept unpolarised. Lower electronic states were searched for at both minima's structures, and not at the other points. The points take a looser SCF tolerance than the default, which moved a test's energy by under 0.2 meV. Where the carrier leaves its orbital on the defect, the difference of the two curves is extended as a straight line. Levels have Kumagai and Oba's correction (Phys. Rev. B 89, 195205), and count from that method's own band edges. Cross-sections follow Alkauskas, Yan and Van de Walle (Phys. Rev. B 90, 075202), on each method's anharmonic curves. All take HSE06's electron–phonon coupling with the bands within 26 meV of the edge, uncorrected for the cell's charge, and a point charge's Sommerfeld factor at HSE06's harmonic mean mass. That analysis is by our own code. There is no spin–orbit coupling, dispersion term, vibrational entropy or narrowing of the gap by vibrations.", "lab_check": {"result": "This kind missed most of the marks that were set before it was compared with measurements. Only its levels passed. The figures are HSE06's, mostly for Si, Ge and GaN, and no gate oxide or silicon nitride was checked.", "levels": "Passed in HSE06 and DD-r²SCAN, and missed in the other two. 55 of 57 were found, and missed by 0.13 eV on average (10% of the gap), and by up to 0.67. DD-r²SCAN's missed by 0.13, HISS's by 0.18 and r²SCAN's by 0.28. Differences within a host missed by 0.14 eV, which is 90% of their mean size, though those over 0.2 eV had the right sign in 93% of pairs. The only three in oxides (Ga₂O₃ and ZnO) were all about 0.4 eV too shallow (34 to 71% of their depth). HSE06's gaps of GaN and AlN are 8% too narrow, and the other hybrids' 5 to 16% too wide. Oxides' gaps may be further off.", "relaxation_energies": "Missed. 20 were too large by 0.17 eV on average (53% of the measured mean), as an offset and not a factor, and the other hybrids' were larger still. In GaN about 0.07 eV of that comes from how the measured ones are defined. Changes within a host were good to 28%, and those over 0.1 eV had the right sign in 96% of pairs. Ten phonon energies were 37% too low, largely as they leave out the ions beyond the cell.", "light": "Missed. All 16 energies were too low, by 0.45 eV on average (17%; DD-r²SCAN's missed by 12% and HISS's by 11%) and by up to 1.3 in ZnO, though changes over 0.2 eV within a host all had the right sign. Ten widths in GaN were within 11% on average, but their order was unreliable.", "cross_sections": "Missed badly. 30 of 44 got a value. The 16 that release under three times their relaxation energy were off by a median factor of 10, and by up to 10⁵. The other 14 were off by a median factor of about 6,000, and by up to 10¹⁰ or more, nearly all too low, as were all 7 at attractive centres.", "barriers": "Missed. The cross-sections' own had a value for only 11, which missed by 0.02 eV on average, or as much as their size. Of the 16 classical barriers on the curves, 8 were under 0.1 eV, and the rest were 0.12 to 2.3 eV. So a high barrier or a small cross-section here doesn't show that the real capture is slow."}, "known_error": "A random sample, of 69 levels of 25 defects, was repeated in HSE06 in a cell about twice as large, at one k-point. In gaps over 2 eV the levels moved by 0.3% of the gap on average, the relaxation energies by 1.5% of their mean and the barriers by 5% of theirs. In narrower gaps those were 1.3%, 7% and 27%, the last mostly in a few cases. Cross-sections typically moved under twofold, but at worst by over 10⁵ (in Ge). By the later, fuller set of those repeats, about one in nine distances between the minima, and one in seven Huang–Rhys factors, moved by 10% or more. Searching 26 crossings in all coordinates changed their barriers by about 20% of their mean, and lowered 5 by over 0.1 eV. In a small cell, VASP's HSE06 repeated 172 sums of the two relaxation energies to 0.3% of their mean in the wider gaps, and to 0.5% in the narrower. In one more it ended in another electronic state, and was 55% higher. A barrier that rests on an extended curve is rough. Searching 61 defects again, with three times the random moves, found a lower state at 7 of their 183 stable charges (4%).", "definitions": "Q is the mass-weighted distance along the straight line from the higher charge's minimum (x = 0) to the lower's (x = 1). A charge's relaxation energy is its energy at the other's structure above its own minimum. Its phonon energy is from the cell's curvature along Q about that minimum, and its Huang–Rhys factor counts the phonons in its relaxation. A barrier on the curves is the least classical energy at which the two states meet, with the carrier at its band's edge. Tunnelling or a crossing off the line can make a real activation energy far lower, and a repulsive centre's field adds to it. Marcus's is (released − λ)²/4λ, for the mean relaxation energy λ, where the two are within twofold. A capture is inverted if it releases more than the final charge's relaxation energy. Light's energies are vertical ones, between the level and that band's edge. They're given where they lie in the gap and both charges keep the carrier on the defect, and don't show that it glows. A width is at half height, for a Gaussian. It takes one vibration along the line for all those in the cell, and so is narrower than they would give wherever soft and stiff ones both take part. A cross-section is for direct capture by many phonons alone, into one final structure, and is the coefficient over √(3kT/m), with the density-of-states mass. It leaves out capture through excited or hydrogen-like states, other vibrations, Auger capture and light, so a real one can be far larger. The carrier is taken to be in its band, though many oxides trap holes by themselves. A host's atom between the sites, with an empty site beside it, has sometimes just swung aside by about 1 Å, with its bonds whole. A small v is a vacancy.", "notes_with_values_in_HSE06_unless_they_name_another_method": ["Some of these results are doubtful; see the notes after them."], "band_gap_eV": {"HSE06": 1.14, "DD-r²SCAN": 1.15, "HISS": 1.42, "r²SCAN": 0.77}, "level_above_valence_band_eV": {"HSE06": 1.11, "DD-r²SCAN": 1.05, "HISS": 1.39, "r²SCAN": 0.76}, "distance_between_the_minima_u½Å": {"HSE06": 0.63, "DD-r²SCAN": 0.72, "HISS": 0.63, "r²SCAN": 0.57}, "longest_move_of_an_atom_Å": {"HSE06": 0.04, "DD-r²SCAN": 0.05, "HISS": 0.04, "r²SCAN": 0.04}, "states": [{"charge": 1, "net_spin_μB": 0, "structure_in_HSE06": "One Se lies on a 4-fold site of Si, with 3 Si at 2.44 Å. One H lies between the sites, with 1 Si at 1.52 Å. Those two atoms are 4.68 Å apart.", "relaxation_energy_eV": {"HSE06": 0.03, "DD-r²SCAN": 0.04, "HISS": 0.03, "r²SCAN": 0.02}, "phonon_energy_meV": {"HSE06": 25, "DD-r²SCAN": 24, "HISS": 26, "r²SCAN": 25}, "Huang_Rhys_factor": {"HSE06": 1.2, "DD-r²SCAN": 1.5, "HISS": 1.2, "r²SCAN": 0.95}}, {"charge": 0, "net_spin_μB": 1, "structure_in_HSE06": "One Se lies on a 4-fold site of Si, with 3 Si at 2.45 Å. One H lies between the sites, with 1 Si at 1.52 Å. Those two atoms are 4.71 Å apart.", "relaxation_energy_eV": {"HSE06": 0.02, "DD-r²SCAN": 0.03, "HISS": 0.03, "r²SCAN": 0.02}, "phonon_energy_meV": {"HSE06": 23, "DD-r²SCAN": 22, "HISS": 24, "r²SCAN": 23}, "Huang_Rhys_factor": {"HSE06": 1.1, "DD-r²SCAN": 1.4, "HISS": 1.1, "r²SCAN": 0.87}}], "electron_capture": {"reaction": "Se_Si–H_i(+1) + e⁻ → Se_Si–H_i(0)", "centre": "attractive", "energy_released_eV": {"HSE06": 0.03, "DD-r²SCAN": 0.1, "HISS": 0.03, "r²SCAN": 0.01}, "barrier_rests_on_an_extended_curve_in": "HSE06, DD-r²SCAN and HISS", "barrier_on_the_curves_eV": {"HSE06": 0.0, "DD-r²SCAN": 0.05, "HISS": 0.0, "r²SCAN": 0.0}, "Marcus's_barrier_eV": {"HSE06": 0.0, "DD-r²SCAN": 0.03, "HISS": 0.0, "r²SCAN": 0.0}, "emitted_light_eV": {"DD-r²SCAN": 0.07}, "absorbed_light_that_frees_the_carrier_eV": {"HSE06": 0.06, "DD-r²SCAN": 0.14, "HISS": 0.06}, "doubts_on_the_cross_section": "A value over 1.3e-13 cm² passes what s-wave scattering allows at 300 K, so it only shows that the capture is very fast.", "direct_multiphonon_cross_section_at_300_K_cm²": {"HSE06": 1.8e-13, "DD-r²SCAN": 1.5e-13, "HISS": 1.7e-13, "r²SCAN": 9e-14}, "its_range_among_the_hybrids_in_decades": 0.1, "in_HSE06": {"coupling_eV_per_u½Å": 0.048, "coupling_taken_at": "Se_Si–H_i(0)", "Sommerfeld_factor_at_300_K": 7.4, "coefficient_at_300_K_cm³_per_s": 3.7e-06, "cross_section_cm²": {"150 K": 4e-13, "450 K": 1e-13}, "its_activation_energy_near_300_K_eV": -0.03}}, "hole_capture": {"reaction": "Se_Si–H_i(0) + h⁺ → Se_Si–H_i(+1)", "centre": "neutral", "energy_released_eV": {"HSE06": 1.11, "DD-r²SCAN": 1.05, "HISS": 1.39, "r²SCAN": 0.76}, "barrier_rests_on_an_extended_curve_in": "HSE06 and r²SCAN", "barrier_on_the_curves_eV": {"HSE06": "over 2.5", "DD-r²SCAN": "over 2.5", "HISS": "over 2.5", "r²SCAN": "over 2.5"}, "Marcus's_barrier_eV": {"HSE06": "over 2.5", "DD-r²SCAN": "over 2.5", "HISS": "over 2.5", "r²SCAN": "over 2.5"}, "emitted_light_eV": {"HSE06": 1.08, "DD-r²SCAN": 1.01, "HISS": 1.36, "r²SCAN": 0.74}, "its_width_at_0_K_eV": {"HSE06": 0.07, "DD-r²SCAN": 0.07, "HISS": 0.07, "r²SCAN": 0.06}, "absorbed_light_that_frees_the_carrier_eV": {"HSE06": 1.14, "DD-r²SCAN": 1.08, "HISS": 1.42}, "doubts_on_the_cross_section": "In HSE06 the capture releases over three times its relaxation energy, where one vibration gives far too little, and other routes usually take over.", "direct_multiphonon_cross_section_at_300_K_cm²": {"HSE06": "under 1e-24", "DD-r²SCAN": "under 1e-24", "HISS": "under 1e-24", "r²SCAN": "under 1e-24"}, "in_HSE06": {"coupling_eV_per_u½Å": 0.0038, "coupling_taken_at": "Se_Si–H_i(0)", "Sommerfeld_factor_at_300_K": 1.0}}, "agreement_between_methods": {"the_level_lies": {"in the gap's upper half": "HSE06, DD-r²SCAN, HISS and r²SCAN"}, "the_lower_barrier_on_the_curves_is": {"the electron's": "HSE06, DD-r²SCAN, HISS and r²SCAN"}, "the_electron's_capture_is": {"inverted": "HSE06, DD-r²SCAN and HISS", "not inverted": "r²SCAN"}, "the_hole's_capture_is": {"inverted": "HSE06, DD-r²SCAN, HISS and r²SCAN"}, "range_of_λ_among_the_hybrids_as_percent_of_its_mean": 21}, "atoms_in_HSE06": {"orbital_that_takes_the_carrier": "By Löwdin's projections at x = 0.5 and one k-point, which can make like atoms differ, it has 9% on Si3 (mostly p), 9% on Si2 (mostly p), 7% on Se1 (mostly s) and 6% on Si4 (mostly p), and 30% on the half of the atoms that is furthest from the defect.", "bonds_and_near_distances_that_change_most_Å_from_+1_to_0": ["Si14–Si4 2.363 → 2.346", "Si18–Si3 2.363 → 2.346", "Si15–Si4 2.363 → 2.346", "Si3–Si17 2.363 → 2.346", "Si16–Si2 2.363 → 2.346", "Si13–Si2 2.363 → 2.346"], "columns": "atom | place at x = 0, in Å from the defect's middle | move to x = 1, in Å | moments at x = 0 and 1, in μB", "nearest_atoms": ["Se1 | 1.35 1.35 -1.35 | 0.03 0.03 -0.03 | 0.00 0.06", "H1 | -1.35 -1.35 1.35 | 0.01 0.01 -0.01 | 0.00 0.00", "Si1 | -0.47 -0.47 0.47 | 0.01 0.01 -0.01 | 0.00 0.01", "Si2 | 2.76 -0.04 -2.76 | 0.01 -0.03 -0.01 | 0.00 0.07", "Si3 | 2.76 2.76 0.04 | 0.01 0.01 0.03 | 0.00 0.07", "Si4 | -0.04 2.76 -2.76 | -0.03 0.01 -0.01 | 0.00 0.07", "Si5 | -2.79 -2.79 0.01 | 0.01 0.01 0.00 | 0.00 0.00", "Si6 | -0.01 -2.79 2.79 | 0.00 0.01 -0.01 | 0.00 0.00", "Si7 | -2.79 -0.01 2.79 | 0.01 0.00 -0.01 | 0.00 0.00", "Si8 | -1.45 -1.45 -1.40 | 0.01 0.01 -0.01 | 0.00 0.00", "Si9 | 1.40 -1.45 1.45 | 0.01 0.01 -0.01 | 0.00 0.00", "Si10 | -1.45 1.40 1.45 | 0.01 0.01 -0.01 | 0.00 0.00", "Si11 | -1.39 -4.11 1.39 | 0.00 0.00 0.00 | 0.00 0.00", "Si12 | -1.39 -1.39 4.11 | 0.00 0.00 0.00 | 0.00 0.00", "Si13 | 1.31 -1.39 -4.06 | 0.01 -0.01 0.00 | 0.00 0.02", "Si14 | -1.39 1.31 -4.06 | -0.01 0.01 0.00 | 0.00 0.02", "Si15 | -1.39 4.06 -1.31 | -0.01 0.00 -0.01 | 0.00 0.02", "Si16 | 4.06 -1.39 -1.31 | 0.00 -0.01 -0.01 | 0.00 0.02", "Si17 | 1.31 4.06 1.39 | 0.01 0.00 0.01 | 0.00 0.02", "Si18 | 4.06 1.31 1.39 | 0.00 0.01 0.01 | 0.00 0.02"]}, "curves_in_HSE06": {"columns": "x | Q in u½Å | the cell's energy in eV above its own minimum, of Se_Si–H_i(+1) | of Se_Si–H_i(0). Brackets mark a point that the curve leaves out, as one charge's electrons are changing their state there or before it, and a dash one that wasn't obtained.", "points": ["-9.52 | -6.04 | 2.586 | –", "-6.92 | -4.39 | 1.393 | –", "-4.51 | -2.86 | 0.597 | (0.706)", "-2.17 | -1.38 | 0.140 | (0.239)", "0.00 | 0.00 | 0.000 | 0.024", "0.25 | 0.16 | 0.002 | 0.013", "0.50 | 0.32 | 0.007 | 0.006", "0.75 | 0.48 | 0.017 | 0.001", "1.00 | 0.63 | 0.030 | 0.000", "3.39 | 2.15 | 0.338 | 0.144", "5.86 | 3.72 | 0.995 | 0.608", "8.32 | 5.28 | 1.974 | 1.402", "10.93 | 6.94 | (3.333) | 2.599"]}, "host_crystal": {"primitive_cell_Å": ["0.0000 2.7221 -2.7221", "-2.7221 -2.7221 0.0000", "0.0000 2.7221 2.7221"], "supercell_matrix": [[-3, -6, -3], [-3, 0, 3], [-3, 0, -3]], "nearest_image_Å": 16.3, "means_over_directions_in_HSE06": {"optical_permittivity": 11.22, "static_permittivity": 11.2}, "masses_of_one_band_and_valley_in_HSE06": {"electron": {"density_of_states": 0.32, "harmonic_mean": 0.26}, "hole": {"density_of_states": 0.57, "harmonic_mean": 0.22}}}, "notes_on_the_results": {"notes_with_values_in_HSE06_unless_they_name_another_method": ["In HSE06, DD-r²SCAN, HISS and r²SCAN the carrier's orbital reaches across much of the cell, so its values may depend on the cell's size."]}, "run_times": ["HSE06 relaxation and search for lower electronic states in our DFT code, 3 runs (217 atoms): 45 to 59 s each on one H200.", "HSE06 in our DFT code: both charges' relaxations, the points of both curves, and the searches for lower electronic states (217 atoms): 493 s on one H200.", "HSE06 relaxation of the perfect supercell, and band edges in the primitive cell, in our DFT code (216 atoms): 28 s on one H200.", "HSE06 electron–phonon couplings with the band edges in our DFT code (217 atoms): 369 s on one H200.", "DD-r²SCAN in our DFT code: both charges' relaxations, the points of both curves, and the searches for lower electronic states (217 atoms): 695 s on one H200.", "DD-r²SCAN relaxation of the perfect supercell, and band edges in the primitive cell, in our DFT code (216 atoms): 21 s on one H200.", "HISS in our DFT code: both charges' relaxations, the points of both curves, and the searches for lower electronic states (217 atoms): 488 s on one H200.", "HISS relaxation of the perfect supercell, and band edges in the primitive cell, in our DFT code (216 atoms): 29 s on one H200.", "r²SCAN in our DFT code: both charges' relaxations, the points of both curves, and the searches for lower electronic states (217 atoms): 2,354 s on 32 vCPUs (AMD EPYC).", "r²SCAN relaxation of the perfect supercell, and band edges in the primitive cell, in our DFT code (216 atoms): 48 s on 32 vCPUs (AMD EPYC)."]}